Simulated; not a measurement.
{"formula": "K2CeBiTe4", "space_group": "P2/m", "property": "relaxed structure and formation energy", "method": {"name": "r²SCAN+rVV10", "program": "dft"}, "notes": ["A learned potential took the relaxation's first steps, and DFT finished it. No distortion of lower symmetry was looked for, except any that an order of spins or orbitals brings, so the crystal may be unstable against one.", "Without spin–orbit coupling, which lowers free atoms of Tl, Pb, Bi and Po, the cohesive energy is too high.", "A label such as K1 counts that element's sites, in the structure's order.", "The formation energy is relative to bcc K, fcc Ce, rhombohedral Bi and trigonal Te.", "r²SCAN leaves the 4f electron of trivalent Ce at the Fermi level, which can make an insulator a metal. A partly filled 4f shell has several states in r²SCAN, and a calculation can end in one that is up to 0.1 eV per atom above the lowest.", "r²SCAN+rVV10 can choose the wrong magnetic order, or give one to a crystal that really has none.", "The moment on Ce is the spin alone, without the orbital moment, which opposes the spin and is usually larger."], "caution": "Some of these results are doubtful; see the notes after them.", "structure": {"cell": {"a": 7.97, "b": 4.591, "c": 8.533, "beta": 108.09}, "sites": [["K", "1a", 0, 0, 0], ["K", "1e", 0.5, 0.5, 0], ["Ce", "1f", 0, 0.5, 0.5], ["Bi", "1g", 0.5, 0, 0.5], ["Te", "2m", 0.243, 0, 0.7179], ["Te", "2n", 0.2651, 0.5, 0.2839]], "relaxed_in": "r²SCAN+rVV10", "before_relaxation": {"source": "a calculated one from the Alexandria database", "space_group": "P2/m", "cell": {"a": 8.041, "b": 4.641, "c": 8.664, "beta": 108.04}, "sites": [["K", "1a", 0, 0, 0], ["K", "1e", 0.5, 0.5, 0], ["Ce", "1f", 0, 0.5, 0.5], ["Bi", "1g", 0.5, 0, 0.5], ["Te", "2m", 0.2392, 0, 0.7132], ["Te", "2n", 0.2646, 0.5, 0.288]]}}, "values": {"formation_energy_eV_per_atom": -1.19, "cohesive_energy_eV_per_atom": 3.53, "band_gap_eV": 0.86, "gap_is_direct": true, "least_direct_gap_eV": 0.86, "density_g_per_cm3": 5.25, "volume_Å3_per_atom": 37.1, "magnetic_order": "antiferromagnetic", "kind_of_order_is_decided_in_this_method": false, "net_moment_μB_per_formula_unit": 0.0, "dimensions_of_bonding": 3, "is_polar": false, "nearest_neighbours_Å": {"Bi–Te": 3.17, "Ce–Te": 3.2, "K–Te": 3.49}, "neighbours": {"K1": "6 Te (4 at 3.52 and 2 at 3.53 Å) [KTe₆ octahedron, angles 81 to 99°]", "K2": "6 Te at 3.49 Å [KTe₆ octahedron, angles 81 to 99°]", "Ce": "6 Te (4 at 3.20 and 2 at 3.21 Å) [CeTe₆ octahedron, angles 87 to 93°]", "Bi": "6 Te at 3.17 Å [BiTe₆ octahedron]", "Te1": "1 Bi at 3.17 Å, 2 Ce at 3.20 Å and 3 K (2 at 3.49 and 1 at 3.53 Å)", "Te2": "2 Bi at 3.17 Å, 1 Ce at 3.21 Å and 3 K (1 at 3.49 and 2 at 3.52 Å)"}}, "notes_on_the_results": {"notes": ["Through its 6 Te, Ce shares edges with 2 Ce and 4 Bi. Through its 6 Te, Bi shares edges with 4 Ce and 2 Bi. That count leaves out K.", "No energy above the hull was calculated in this method.", "The magnetic order is undecided, since the lowest states are too close to rank with confidence.", "The magnetic order is in doubt, since the runs that ranked the orders may have filled the orbitals differently.", "Its gap is called direct or indirect in the zone of the magnetic cell, which is twice as large as the crystal's primitive cell and folds its bands. The calculation leaves out spin–orbit coupling, which may narrow or close its gap. In our tests on 266 insulators with bismuth, it took 0.45 eV off the gap in the median, and up to 1.7.", "Beside the open 4f shell of trivalent Ce, the gap in r²SCAN+rVV10 usually opens at the 4f levels, and one of this size was typically a third of HSE06's in our tests.", "The f electrons can settle in several states here, and a plain start needn't reach the lowest. So after a first relaxation and search of the magnetic orders, the DFT code searched for it, on coarse settings and with no symmetry imposed. The r²SCAN+rVV10 structure and order were then found again, starting from that search's orbitals. A lower state may still exist, as in a larger cell. Each search of the orbitals was also tried with a negligible U, of 10⁻⁶ eV, which can change where it ends. The crystal isn't compared with competing phases, since their orbitals weren't searched in that way. The ground state wasn't run with spin–orbit coupling, since such a run can't be started from chosen orbitals here."], "on_the_method": {"known_error": "On compounds with a large volume per atom in our tests, it missed measured formation enthalpies by 0.06 eV per atom and volumes by 1.7% on average. Its competing phases and elements may have used any of our builds. Put on one zero, their energies agreed within 0.13 meV per atom in nine of ten, but about one magnetic run in fifty ended in another state."}}, "run_times": {"relaxation_and_ground_state": ["The learned potential PET-MAD, first guess at the structure, which DFT may not use (8 atoms): 13 s on 4 vCPUs (AMD EPYC).", "r²SCAN+rVV10 single point, 20 runs: from 48 s (8 atoms, 80 k-points, spin-polarised, light settings) to 5.5 min (16 atoms, 36 k-points, spin-polarised, light settings) on 4 vCPUs (Intel Xeon), summing to 61 min.", "r²SCAN+rVV10 single point, 11 runs (spin-polarised): from 17 s (8 atoms, 80 k-points, light settings) to 9.9 min (16 atoms, 72 k-points) on 16 vCPUs (Intel Xeon), summing to 22 min.", "r²SCAN+rVV10 relaxation, 6 runs (spin-polarised): from 2.6 min to 8.8 min (both of those: 16 atoms, 72 k-points, 2 steps) on 16 vCPUs (Intel Xeon), summing to 32 min.", "r²SCAN+rVV10 relaxation, 2 runs (8 atoms, spin-polarised): 7.5 min (72 k-points, 5 steps) and 7.7 min (140 k-points, 4 steps) on 4 vCPUs (Intel Xeon).", "r²SCAN+rVV10 single point (8 atoms, 72 k-points, light settings): 26 s on 4 vCPUs (Intel Xeon).", "r²SCAN+rVV10 search for the lowest filling of the orbitals, 6 runs (spin-polarised, light settings): from 48 s (16 atoms, 6 k-points) to 5.2 min (8 atoms, 12 k-points) on 4 vCPUs (Intel Xeon), summing to 19 min.", "r²SCAN+rVV10 single point with band energies (16 atoms, 72 k-points, bands at 79 k-points, spin-polarised): 5.5 min on 16 vCPUs (Intel Xeon).", "r²SCAN+rVV10 single point with band energies (16 atoms, 72 k-points, bands at 51 k-points, spin-polarised): 6.3 min on 4 vCPUs (Intel Xeon).", "Together these used 23 vCPU-hours."]}}